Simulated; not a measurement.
{"formula": "KAu2PuBr8", "space_group": "P-1", "property": "Mössbauer parameters", "of": {"nucleus": "197Au"}, "method": {"name": "r²SCAN+rVV10", "program": "dft", "known_error": "Those of linear gold(I) were 11 to 38% too small, and those of square-planar gold(III) up to 1.9 mm/s off, most of all where the measured one is near zero. These runs use the DFT code's usual PAW data, as the ground state did."}, "notes": ["The hyperfine field rests on the calculated magnetic order, leaves out its orbital and dipolar parts, which can be as large, and isn't given as a value. It has hardly been tested at this nucleus, and may be several times off.", "Spin–orbit coupling is left out, which can move the gradients at and beside Au and Pu. In our tests it moved some heavy elements' by next to nothing, and Bi's in Bi₂Se₃ by over half.", "The gradients are those of the magnetic state, whose order, uneven filling of the orbitals or slight distortion can give a site a gradient or an asymmetry that the structure's symmetry forbids.", "The remaining notes are on the crystal's structure and ground state.", "A partly filled 5f shell has several states in r²SCAN, and a calculation can end in one that is up to 0.1 eV per atom above the lowest, with another gap and another ranking of the magnetic orders.", "r²SCAN puts the filled 5f levels of plutonium too high and the empty ones too low, so the real gap may be much wider than r²SCAN's, as it was by 1.5 to 2 eV in our tests of three dioxides.", "r²SCAN+rVV10 can choose the wrong magnetic order, or give one to a crystal that really has none."], "caution": "The crystal's structure or ground state is in some doubt; see the notes after the results.", "structure": {"cell": {"a": 7.244, "b": 6.958, "c": 8.925, "alpha": 93.82, "beta": 103.94, "gamma": 114.65}, "sites": [["K", "1a", 0, 0, 0], ["Au", "2i", 0.4738, 0.4536, 0.7919], ["Pu", "1b", 0, 0, 0.5], ["Br", "2i", 0.2405, 0.4542, 0.5415], ["Br", "2i", 0.235, 0.5136, 0.9883], ["Br", "2i", 0.2498, 0.949, 0.7642], ["Br", "2i", 0.2541, 0.9596, 0.3335]], "relaxed_in": "r²SCAN+rVV10", "starting_structure": "a calculated one from the Alexandria database"}, "values": {"sites": {"Au": {"isomer_shift_mm_per_s": null, "quadrupole_splitting_mm_per_s": -2.6, "Vzz_1e21_V_per_m2": -24.2, "asymmetry": 0.27, "Vzz_axis": "towards a neighbouring Br", "contact_hyperfine_field_T": null}}}, "ground_state": {"method": "r²SCAN+rVV10", "program": "dft", "energy_above_hull_meV_per_atom": 105, "magnetic_order": "antiferromagnetic"}, "notes_on_the_results": {"notes": ["The parameters are for atoms at rest. Velocities are for the γ ray of 77.3 keV. The splitting has the sign of eQVzz, for the ground level's tabulated quadrupole moment Q of +547 mb (Stone, IAEA, INDC(NDS)-0833, 2021).", "At Au the isomer shift comes out as −1.18 mm/s.", "At Au the calculation gives a contact hyperfine field of size 47.7 T.", "By Löwdin's projections in the DFT code, Au's d orbitals hold 9.66 electrons, and dxy + dx²−y² − (dxz + dyz)/2 − dz² is +0.25, with z along the axis of Vzz. These counts move charge from anions to cations, so they compare only between sites with like neighbours, and to about 0.03 electron. A positive imbalance makes Vzz more positive, but uneven p orbitals, which aren't counted, often outweigh it.", "The isomer shift is against a source in Pt, from the density at the nucleus by a straight line that is fitted to the measured shifts of 12 sites. It misses those by nearly a fifth of their range, so the shift isn't given as a value.", "The remaining notes are on the crystal's structure and ground state.", "The ground state's moments on plutonium are the spins alone, without the orbital moments that spin–orbit coupling brings. The real moments on plutonium, and their order, may be quite different, or they may vanish."]}, "run_times": {"this_property": ["r²SCAN+rVV10 single point with electric field gradients (24 atoms, 140 k-points, spin-polarised): 2.2 min on 16 vCPUs (Intel Xeon).", "r²SCAN+rVV10 single point (24 atoms, 140 k-points, spin-polarised): 2.0 min on 16 vCPUs (AMD EPYC).", "Together these used 68 vCPU-minutes."]}}